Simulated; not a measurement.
{"formula": "SrCaMnS3", "space_group": "Pnma", "property": "effective masses", "method": {"name": "r²SCAN without spin–orbit coupling or phonons, as the bare bands' conductivity masses, averaged over each edge's carriers at 300 K", "program": "The DFT code and BoltzTraP2 26.3.1", "known_error": "We have no test on magnets or on bands as narrow as its holes', whose masses depend strongly on the functional, and whose real carriers often hop as small polarons."}, "notes": ["A carrier's mass is the harmonic mean over directions.", "The distance to the next band is the least at one k-point, among the states within 0.1 eV of the edge.", "The masses are averaged over magnetic domains.", "The moments are held in their order, which a real crystal may have lost at 300 K. Another order, even of nearly the same energy, can halve or double a heavy mass.", "The remaining notes are on the crystal's structure and ground state.", "r²SCAN can choose the wrong magnetic order, or give one to a crystal that really has none."], "caution": "The crystal's structure or ground state is in some doubt; see the notes after the results.", "structure": {"cell": {"a": 8.466, "b": 4.063, "c": 15.875}, "sites": [["Sr", "4c", 0.0884, 0.25, 0.2125], ["Ca", "4c", 0.2311, 0.25, 0.9547], ["Mn", "4c", 0.1104, 0.25, 0.6263], ["S", "4c", 0.0272, 0.25, 0.4039], ["S", "4c", 0.1732, 0.25, 0.7747], ["S", "4c", 0.3668, 0.25, 0.5645]], "relaxed_in": "r²SCAN", "starting_structure": "a calculated one from the Open Quantum Materials Database"}, "values": {"electron_mass_mₑ": 0.86, "electron_masses_by_direction_mₑ": {"along b": 0.66, "along a": 0.89, "along c": 1.2}, "electron_density_of_states_mass_mₑ": 0.81, "effective_density_of_conduction_states_at_300_K_per_cm3": 1.8e+19, "distance_to_the_next_conduction_band_of_its_spin_eV": 0.06, "hole_mass_mₑ": 8.1, "hole_masses_by_direction_mₑ": {"along c": 6.3, "along a": 6.8, "along b": 16}, "hole_density_of_states_mass_mₑ": 6.3, "effective_density_of_valence_states_at_300_K_per_cm3": 4e+20, "distance_to_the_next_valence_band_of_its_spin_eV": 0.0}, "ground_state": {"method": "r²SCAN", "program": "dft", "energy_above_hull_meV_per_atom": 63, "magnetic_order": "antiferromagnetic"}, "notes_on_the_results": {"notes": ["The magnetic cell is twice as large as the crystal's primitive cell. That folds the bands, so the next band can be the same one, brought from another wavevector.", "The remaining notes are on the crystal's structure and ground state.", "Without a U, the gap in r²SCAN of a compound with moments on an open d shell can be several times too narrow."]}, "run_times": {"this_property": ["r²SCAN single point with band energies, 9 runs (48 atoms, 48 k-points, spin-polarised): from 55 s (bands at 20 k-points) to 8.1 min (bands at 160 k-points) on 16 vCPUs, summing to 43 min.", "BoltzTraP2, band interpolation and Boltzmann transport (48 atoms, 28 bands, 445 irreducible k-points): 10 s on 4 vCPUs (AMD EPYC).", "Together these used 11 vCPU-hours."]}}